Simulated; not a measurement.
{"formula": "Ba4Bi2O9", "space_group": "P-1", "property": "point defect", "of": {"defect": "O vacancy", "site": ["O", "2i", 0.0675, 0.8115, 0.5141]}, "method": {"name": "r²SCAN supercell at one k-point, searched from several starting structures in PBEsol, corrected for its size, and set against HSE06's band edges", "program": "VASP 6.6.1, with our DFT code for the band edges and the permittivity, and pydefect 0.10.1 for the correction", "known_error": "Seven anion vacancies' levels were 0.6 eV from measured ones on average; formation energies were 0.5 eV off for Schottky and Frenkel pairs, nearly all in halides, and a like calculation of neutral oxygen vacancies was 0.8 eV off."}, "notes": ["Only the nearest neighbours are listed, so longer bonds may be left out.", "The remaining notes are on the crystal's structure and ground state.", "The gap in r²SCAN is typically 20 to 30% too narrow, by our tests."], "caution": "Some of these results are doubtful; see the notes after them.", "structure": {"cell": {"a": 6.242, "b": 8.797, "c": 11.012, "alpha": 113.94, "beta": 105.86, "gamma": 90.93}, "sites": [["Ba", "2i", 0.151, 0.3879, 0.3097], ["Ba", "2i", 0.1507, 0.9104, 0.3111], ["Ba", "2i", 0.3263, 0.3265, 0.6594], ["Ba", "2i", 0.4948, 0.7435, 0.9952], ["Bi", "1a", 0, 0, 0], ["Bi", "1c", 0, 0.5, 0], ["Bi", "2i", 0.3484, 0.8445, 0.6771], ["O", "2i", 0.0547, 0.7604, 1.0048], ["O", "2i", 0.0675, 0.8115, 0.5141], ["O", "2i", 0.1261, 0.9347, 0.8263], ["O", "2i", 0.2238, 0.425, 0.8883], ["O", "2i", 0.2553, 0.5732, 0.1871], ["O", "2i", 0.2858, 0.6229, 0.687], ["O", "2i", 0.3267, 0.112, 0.1364], ["O", "2i", 0.4318, 0.2324, 0.4375], ["O", "2i", 0.4349, 0.0906, 0.7291]], "relaxed_in": "r²SCAN", "starting_structure": "a guess, made by putting other elements into another crystal's structure, and relaxing or resizing it with learned potentials"}, "values": {"stable_charges": null, "transition_levels": null, "formation_energy_with_fermi_level_at_valence_band_top_eV": null, "formation_energy_with_fermi_level_in_mid_gap_eV": null}, "ground_state": {"method": "r²SCAN", "program": "our DFT code", "energy_above_hull_meV_per_atom": 0, "magnetic_order": "none"}, "notes_on_the_results": {"notes": ["Charges from +2 to 0 were calculated, in a supercell of 60 atoms whose images lie 10.7 Å apart. There, at one mean-value k-point, away from Γ, VASP relaxed six defect structures with PBEsol, and then, with r²SCAN, the best at each charge that the defect held. A relaxation stops, often at its first step in the second functional, once it is predicted to gain under 4 meV more in the first or 8 meV in the second, and that gain is counted. One that runs out of steps may have up to 50 meV left. The size correction (after Kumagai and Oba) uses a static permittivity of 19 to 24 by axis. Of two sites it is on the one that is lowest at a charge of +2, by 0.51 eV in PBEsol. Its other charges were started only there, and on another site its levels may differ. Of the nine sites that O has, only three were calculated.", "The band edges are HSE06's, by our DFT code, 2.2 eV apart. Aligned by the mean electrostatic potential, HSE06's valence-band top lies 0.78 eV below r²SCAN's, and its conduction-band bottom 0.17 eV above r²SCAN's, whose gap is 1.28 eV with the supercell's settings. These values leave out spin–orbit coupling, which widens the ground state's gap by 0.03 eV. Unless it is said below, a deep level stays put while those edges move, so its depth changes by that edge's shift.", "The defect's levels aren't settled, since at a charge of +1 and 0 the whole cell rearranged. Started from the same rearrangement, the perfect supercell gains nothing that matters in PBEsol, so the rearrangement is the defect's own, and reaches too far for this cell.", "The study goes on without counting those runs of the defect, so none of the numbers below is settled. That leaves no calculated state at a charge of +1 and 0, though one there may be stable. It may lie far lower, so any formation energy below may be far too high, and any charge beyond those that were calculated is a guess. As the Fermi level rises through the gap, the defect's charge goes from +2 to +1, then 0. (+2/+1) isn't settled: at a charge of +1, a state that holds its electron may be missing. (+1/0) isn't settled: at a charge of +1, a state that holds its electron may be missing. It isn't known whether the defect can turn negative.", "At a charge of +2, one O atom nearby moves 1.1 Å, to lie between two empty sites, and then has 1 Bi at 2.06 Å and 3 Ba at 2.71 to 2.81 Å, while 2 other O atoms move 0.7 Å.", "Formation energy, not settled: −0.86 eV with the Fermi level in mid-gap (−3.10 eV at the valence-band top and 1.26 eV or less at the conduction-band bottom), with a chemical potential, counted from the element at 0 K, of −1.03 eV for O, in equilibrium with solid Ba₂BiO₄ (structure by analogy). By these energies the crystal can't form from O₂ at 1000 K and 1 bar (−1.10 eV for O), so the growth that needs the least of that gas is taken, whether or not it is the best. Where the energy is below zero, the defect would form until it had moved the Fermi level.", "At a charge of +1 and 0 at least one starting structure didn't settle, or rearranged the whole cell, and is left out. It didn't settle on every site, so a lower one may have been missed.", "These further numbers aren't settled. States at a charge of +1 and 0 aren't counted, since the whole cell rearranged. If they are counted, then by r²SCAN's own states, at +2, +1 and 0, the metastable (+1/0) lies 1.11 eV below the conduction-band bottom, (+2/0) lies 0.84 eV below the conduction-band bottom, the metastable (+2/+1) lies 0.58 eV below the conduction-band bottom and the uncounted state at a charge of +1 misses being stable by 0.27 eV."]}, "run_times": {"this_property": ["Our DFT code, r²SCAN single point (30 atoms, 20 k-points): 9 s on 16 vCPUs (AMD EPYC).", "Our DFT code, HSE06 single point with band energies (30 atoms, 20 k-points, bands at 1 k-point): 3.3 min on 32 vCPUs (AMD EPYC).", "Our DFT code, r²SCAN single point with band energies (30 atoms, 45 k-points, bands at 4 k-points): 14 s on 16 vCPUs (AMD EPYC).", "Our DFT code, r²SCAN DFPT Γ-point phonons, permittivity and Born charges with their ground state (30 atoms, 48 k-points, further k-points of its own for the field's response): 4.4 min on 16 vCPUs (AMD EPYC).", "pydefect, finite-size charge corrections, 7 runs: 2 to 3 s each on 4 vCPUs (AMD EPYC), summing to 15 s.", "Its runs, timed or not, include those on the perfect crystal, and any on an element, but not those behind its hull of competing phases."]}}